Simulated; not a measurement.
{"material": "P4₂/mnm MgF₂(100) on Pm-3m RuAl(100)", "what": "A dielectric film's permittivity, and the inverse capacitance of its ideal interface, calculated in r²SCAN+rVV10", "check_against_measurements": "The interface capacitance from this method failed its check against measurements, so it is only an ideal, abrupt interface's and shouldn't be taken for a real device's. On six measured capacitors it did worse than guessing, being about 60 m²/F too low for two of amorphous Al₂O₃, for which sapphire stood in, and from 7 too low to 9 too high for the others. The permittivities were far better than guessing, but also missed the bars that were set beforehand: the static one through a few crystals with soft modes, and the electronic one narrowly.", "cell": {"method": "Both lattices are from r²SCAN+rVV10 in VASP, and the electrode is strained to fit the film. This is the pair's smallest fit, whose faces needn't be those that would grow. The learned potential PET-MAD, with D3's dispersion, relaxed 32 placings and chose the endings and how the two lie. r²SCAN+rVV10 in our DFT code then relaxed the stack to 0.01 eV/Å, within any symmetry that it nearly had, and with the electrode's last 3 Å held where that potential left it. The DFT runs have no spin. It wasn't searched for unstable modes, and nothing tests whether the two would react.", "film": {"bulk_lattice_lengths_A": [4.586, 4.586, 3.027], "atoms": 60, "thickness_between_outer_atoms_A": 22.5, "plane_at_the_interface_before_relaxing": "2 F"}, "electrode": {"bulk_lattice_lengths_A": [2.979, 2.979, 2.979], "atoms": 24, "thickness_between_outer_atoms_A": 10.0, "plane_at_the_interface_before_relaxing": "3 Ru", "strain_in_the_plane": "+2.6% and +1.6%"}, "shortest_distance_across": "2.24 Å, from the electrode's Ru to the film's F"}, "definitions": "The permittivity is along the film's normal. For a film of thickness t, 1/C per area is t/(ε ε₀) plus this one interface's inverse capacitance, and a capacitor's other interface adds its own. t counts from where the film would begin if all its atoms had the density of its middle, and each Å by which that plane is moved into the film adds 11.29/ε m²/F. A negative value only means that the film acts thinner than t. The added oxide thickness is the same quantity in Å of SiO₂. The electrode's imperfect screening is included. A small part of that, the Fermi level's rise within its bands, was worked out from its levels outside the program. Here t counts from 1.65 Å above the electrode's highest atom. Our DFT code's own output counts t from the input's dielectric_boundary, midway between the two sides, and lacks that small part, so it prints another value.", "with_relaxed_ions": {"method": "r²SCAN+rVV10, on 9×3 k-points with 0.15 eV of Gaussian smearing. A charged sheet over the film draws in 3×10¹² electrons per cm², and the values come from a straight line through the potential's change in the film. The ions relax in its field, at 0 K, with the film free along its normal and in shear but clamped in its plane. In it, freeing the ions lowered the inverse capacitance by over 2 m²/F, which is our sign to check it. Only the small part from the Fermi level's rise is taken from that run. For these values the stack was run again, after a tighter relaxation. That moved atoms up to 0.02 Å from the structure below, and for these values t counts from 1.67 Å above the highest atom under the film.", "program": "Our DFT code (PAW, with plane waves that fade out by 627 eV)", "known_error": "Untested on this build. The inverse capacitance failed its check. It can also be sensitive to how tightly a stack was relaxed.", "warnings": ["Some of these results are doubtful; see the notes after them."], "errors_from_the_lines_bend_and_any_leak_alone": {"permittivity": 0.05, "inverse_capacitance_m2_per_F": 0.3}, "static_permittivity": 5.38, "inverse_interface_capacitance_m2_per_F": -6.3, "added_oxide_thickness_A": -2.2, "notes_on_the_results": {"warnings": ["The gate stack's results may be inaccurate because the permittivity varies by 1.0% near the middle of the film. Use a thicker film of one material, without pores that a solvent or its ions could enter.", "Relaxing the ions changes the inverse capacitance by 7 m²/F. So large a step can come from a soft shift of the whole film, which depends on this cell's own bonding.", "With so large a step, the response may not be linear, so the inverse capacitance holds only for this number of carriers. A weaker gate's may differ by much more than the error below."]}}, "with_frozen_ions": {"method": "r²SCAN+rVV10, on 9×3 k-points with 0.15 eV of Gaussian smearing. A charged sheet over the film draws in 3×10¹² electrons per cm², and the values come from a straight line through the potential's change in the film. The ions are frozen.", "program": "Our DFT code (PAW, 500 eV)", "known_error": "The permittivity was 5% too high on average, against 36 measured crystals. This inverse capacitance wasn't compared with measurements. A k-mesh twice as fine moved it by up to 0.3 m²/F on ten electrodes. VASP repeated it within 0.5 on five of the six stacks that had a value in both codes.", "errors_from_the_lines_bend_and_any_leak_alone": {"permittivity": 0.0005, "inverse_capacitance_m2_per_F": 0.02}, "electronic_permittivity": 1.96, "inverse_interface_capacitance_m2_per_F": 0.9, "added_oxide_thickness_A": 0.3}, "bulk_crystal": {"method": "The dielectric response of the film's bulk crystal in r²SCAN+rVV10, along the film's normal, at 0 K and in a fixed cell", "program": "our DFT code", "known_error": "Against measurements, the electronic value was 5% too high on average (41 crystals). The static one was a median of 5% off (43), but up to 60% too high where a mode is soft, and over three times too high in rutile.", "pressure_at_this_lattice_GPa": 1.2, "static_permittivity": 5.29, "electronic_permittivity": 1.96}, "structure": {"about": "As relaxed above. The first 60 atoms are the film's.", "cell_in_the_plane_A": [[3.027, 0.0], [0.0, 9.173]], "symbols": "F Mg F F Mg F F Mg F F Mg F F Mg F F Mg F F Mg F F Mg F F Mg F F Mg F F Mg F F Mg F F Mg F F Mg F F Mg F F Mg F F Mg F F Mg F F Mg F F Mg F Al Ru Al Ru Al Ru Al Ru Al Ru Al Ru Al Ru Al Ru Al Ru Al Ru Al Ru Al Ru", "positions_A": "3.02 2.21 40.57; 1.51 2.84 39.61; 3.02 3.92 38.78; 1.51 1.57 38.14; 3.02 0.61 37.29; 1.51 4.25 36.41; 0.00 1.96 35.85; 1.51 2.90 34.97; 0.00 3.83 34.08; 1.51 1.53 33.55; 0.00 0.61 32.66; 1.51 4.27 31.77; 0.00 1.98 31.24; 1.51 2.90 30.35; 0.00 3.82 29.45; 1.51 1.53 28.93; 0.00 0.61 28.04; 1.51 4.26 27.14; 0.00 1.97 26.61; 1.51 2.89 25.72; 0.00 3.84 24.85; 1.51 1.54 24.27; 0.00 0.59 23.39; 1.51 4.24 22.58; 0.00 1.95 21.94; 1.51 2.95 21.11; 0.00 3.94 20.31; 1.51 1.67 19.60; 3.02 9.78 18.87; 1.51 4.06 18.08; 3.02 6.80 40.57; 1.51 7.43 39.61; 3.02 8.51 38.78; 1.51 6.16 38.14; 3.02 5.20 37.29; 1.51 8.84 36.41; 0.00 6.55 35.85; 1.51 7.48 34.97; 0.00 8.41 34.08; 1.51 6.12 33.55; 0.00 5.19 32.66; 1.51 8.86 31.76; 0.00 6.56 31.24; 1.51 7.48 30.35; 0.00 8.41 29.45; 1.51 6.11 28.93; 0.00 5.19 28.03; 1.51 8.85 27.15; 0.00 6.56 26.61; 1.51 7.50 25.73; 0.00 8.43 24.84; 1.51 6.15 24.29; 0.00 5.20 23.43; 1.51 8.80 22.54; 0.00 6.49 21.92; 1.51 7.45 21.07; 0.00 8.47 20.31; 1.51 6.20 19.49; 3.02 5.11 18.71; 1.51 8.84 18.13; 3.02 1.86 6.00; 1.51 3.39 7.21; 3.02 1.86 8.77; 1.51 3.39 10.21; 3.02 1.91 11.66; 1.51 3.40 13.23; 3.02 1.78 14.62; 1.51 3.33 15.95; 3.02 7.98 6.00; 1.51 0.33 7.21; 3.02 7.98 8.77; 1.51 0.34 10.21; 3.02 7.96 11.62; 1.51 0.36 13.07; 3.02 8.00 14.37; 1.51 0.10 15.93; 3.02 4.92 6.00; 1.51 6.45 7.21; 3.02 4.92 8.77; 1.51 6.44 10.21; 3.02 4.89 11.66; 1.51 6.40 13.12; 3.02 4.99 14.69; 1.51 6.74 15.99"}, "run_times": ["structure search with the learned potential PET-MAD and D3 (84 atoms): 115 s on 16 vCPUs (Intel Xeon).", "r²SCAN+rVV10 relaxation of the stack in our DFT code (84 atoms): 313 s on 16 vCPUs (AMD EPYC).", "r²SCAN+rVV10 gating of the stack with frozen ions in our DFT code (84 atoms): 229 s on 16 vCPUs (AMD EPYC).", "r²SCAN+rVV10 gating of the stack with relaxed ions in our DFT code (84 atoms): 1,041 s on 16 vCPUs (AMD EPYC).", "r²SCAN+rVV10 dielectric response of the bulk crystal in our DFT code (6 atoms): 23 s on 16 vCPUs (AMD EPYC).", "r²SCAN+rVV10 gating of the stack with relaxed ions in our DFT code (84 atoms): 3,636 s on 16 vCPUs (Intel Xeon)."]}